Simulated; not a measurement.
{"formula": "KBa2Os3O12", "space_group": "R-3m", "property": "plasma frequency and Fermi velocity", "method": {"name": "r²SCAN", "program": "The DFT code and BoltzTraP2 26.3.1", "known_error": "In our tests on 28 metals, its plasma frequencies missed the measured ones by 13% in the median and were mostly too high, most of all in the magnets Fe and FeSn, at 1.7 and 2.6 times the measured."}, "notes": ["BoltzTraP2 interpolated the bands from 1652 irreducible k-points. The sums over the Fermi surface are at 300 K, without spin–orbit coupling. The plasma frequency is Drude's, unscreened. All electrons are taken to have one mean free path λ, which isn't calculated. Correlations that make electrons heavier are left out.", "These are the figures of the magnetic order that is given, and can change much with that order.", "The remaining notes are on the crystal's structure and ground state.", "Without a U, r²SCAN can turn an insulating oxide or halide with moments into a metal.", "r²SCAN can give a metal moments that are too large, or that the real one lacks, and can choose the wrong order."], "caution": "Some of these results are doubtful; see the notes after them.", "structure": {"cell": {"a": 7.257, "c": 16.775}, "sites": [["K", "3a", 0, 0, 0], ["Ba", "6c", 0, 0, 0.3943], ["Os", "9d", 0.5, 0, 0.5], ["O", "18h", 0.1296, 0.8704, 0.7311], ["O", "18h", 0.1358, 0.8642, 0.1443]], "relaxed_in": "r²SCAN", "starting_structure": "a calculated one from the Alexandria database"}, "values": {"plasma_frequency_eV": 0.93, "rms_fermi_velocity_1e5_m_per_s": 2.23, "resistivity_times_mean_free_path_1e-16_ohm_m2": 134, "lowest_plasma_frequency_eV": 0.16, "highest_plasma_frequency_eV": 1.13, "resistivity_times_mean_free_path_along_best_axis_1e-16_ohm_m2": 90.4, "resistivity_times_mean_free_path_along_worst_axis_1e-16_ohm_m2": null, "spin_polarisation_of_current_percent": -100}, "ground_state": {"method": "r²SCAN", "program": "dft", "energy_above_hull_meV_per_atom": 19, "magnetic_order": "ferromagnetic", "kind_of_order_is_decided_in_this_method": false}, "notes_on_the_results": {"notes": ["The plasma frequency is 1.13 eV in the ab plane and 0.16 along c, with a root mean square of 0.93.", "The resistivity times λ is 90.4 × 10⁻¹⁶ Ω m² in the ab plane and 3600 along c, with a harmonic mean of 134. A product of over 999 isn't given as a value, since it is only rough, and the k-mesh's noise can make it far too low.", "The mean plasma frequency is 0.02 eV for the majority spin and 0.93 eV for the minority spin, which add in squares. In these sums the two spins have 0.00 and 0.09 states per eV and atom. With one relaxation time, the current's spin polarisation is 100%, in favour of the minority spin.", "A plasma frequency under 0.2 eV may be mostly the k-mesh's noise.", "In this method it has few carriers, whose number rests on a slight overlap of the bands, so these figures are only rough.", "The remaining notes are on the crystal's structure and ground state.", "The magnetic order is undecided, since a rougher run with opposed spins, which are slight within the atomic spheres, ended near or below parallel spins and wasn't followed up."]}, "run_times": {"this_property": ["r²SCAN single point with band energies, 11 runs (18 atoms, 7×7×7 k-mesh, spin-polarised): from 27 s (bands at 44 k-points) to 4.5 min (bands at 320 k-points) on 16 vCPUs (Intel Xeon), summing to 13 min.", "BoltzTraP2, band interpolation and Boltzmann transport, 5 runs (18 atoms, 8 bands): from 3 s (44 irreducible k-points) to 30 s (1,652 irreducible k-points) on 4 vCPUs (AMD EPYC), summing to 49 s.", "Together these used 3.4 vCPU-hours."]}}